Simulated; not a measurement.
{"material": "Mo(110) on V-ended SrVO₃(001) (cubic perovskite structure)", "family": "metal films on metallic oxides", "design": {"metal": "Mo(110)", "substrate": "SrVO3(001):V"}, "interface": "Mo(110) on V-ended SrVO₃(001) (cubic perovskite structure)", "metal_structure": "bcc", "model": "A clean film on a clean face, at 0 K. It is strained to a common cell with at least six of its atoms to a layer, and never to a smaller one or a multiple of that, even where the two lattices match, so it usually meets the face at many different sites. The work of adhesion is the work to part them, or twice the metal's surface energy if that is less. The contact angle follows from it by the Young–Dupré equation.", "method": "r²SCAN+rVV10 with PAW at 450 eV, in the DFT code. The learned potential PET-MAD searched for the face's reconstruction and the film's placing, and DFT relaxed the lowest that it found, with the ceramic's lower half held and the film's outer layers rigid. There is no dipole correction. Each material's crystal and surface energy, and an insulator's band edges, were calculated once beforehand, and aren't among this design's timed runs.", "check_against_measurements": {"summary": "No measurement of wetting was found for these crystals, so the values are unchecked. On insulating oxides and halides, the same method's changes were 0.73 J/m² off, against 0.84 for predicting none.", "properties": {}}, "warnings": ["This face's ending names its highest atoms, or an ionic crystal's highest cation, which needn't make up its whole outer plane."], "caution": "Some of these results are doubtful; see the notes after them.", "work_of_adhesion_J_per_m2": 3.52, "work_to_part_J_per_m2": 3.52, "work_to_part_before_sides_relax_J_per_m2": 4.21, "work_to_part_by_PET_MAD_J_per_m2": 2.92, "given_back_as_sides_relax_J_per_m2": {"film": 0.18, "ceramic": 0.51}, "contact_angle_degrees": 87, "metal_surface_energy_J_per_m2": 3.37, "ceramic_surface_energy_mean_of_both_faces_J_per_m2": 1.51, "first_layer_above_highest_ceramic_atom_angstrom": 1.8, "first_layer_to_nearest_ceramic_atom": {"Mo–Sr": {"least_angstrom": 4.19, "mean_angstrom": 4.32, "film_atoms": 6, "film_atoms_near_the_least": 6, "near_means_within_angstrom": 0.35}, "Mo–O": {"least_angstrom": 2.1, "mean_angstrom": 2.14, "film_atoms": 6, "film_atoms_near_the_least": 6, "near_means_within_angstrom": 0.35}, "Mo–V": {"least_angstrom": 2.5, "mean_angstrom": 2.63, "film_atoms": 6, "film_atoms_near_the_least": 6, "near_means_within_angstrom": 0.35}}, "in_the_top_angstrom_of_a_cell_of_the_bare_face": "2 O and 1 V", "area_angstrom2": 43.7, "film_principal_strains": [0.0518, -0.0084], "angle_as_laid_between_film_shortest_in_plane_bond_and_face_shortest_repeat_degrees": 26.6, "k_mesh": [5, 3, 1], "crystals": ["SrVO₃ is indexed in Pm-3m, with a = 3.818 Å, as DFT relaxed it. It started from the Crystallography Open Database's entry 1512117, which PET-MAD relaxed first."], "structure_relaxed_by_PET_MAD": {"cell_angstrom": [[3.818, 3.818, 0.0], [-7.636, 3.818, 0.0], [0.0, 0.0, 29.272]], "elements": ["Sr", "Sr", "Sr", "O", "O", "O", "V", "V", "V", "O", "O", "O", "O", "O", "O", "Sr", "Sr", "Sr", "O", "O", "O", "V", "V", "V", "O", "O", "O", "O", "O", "O", "Sr", "Sr", "Sr", "O", "O", "O", "V", "V", "V", "O", "O", "O", "O", "O", "O", "Mo", "Mo", "Mo", "Mo", "Mo", "Mo", "Mo", "Mo", "Mo", "Mo", "Mo", "Mo", "Mo", "Mo", "Mo", "Mo", "Mo", "Mo", "Mo", "Mo", "Mo", "Mo", "Mo", "Mo"], "positions_angstrom": [[-3.818, 3.818, 5.658], [0.0, 0.0, 5.658], [0.0, 3.818, 5.658], [-1.909, 5.727, 5.5], [1.909, 1.909, 5.5], [-1.909, 1.909, 5.5], [-1.908, 5.727, 7.398], [-5.726, 5.727, 7.398], [-1.908, 1.909, 7.398], [-3.818, 5.727, 7.411], [0.0, 1.909, 7.411], [-3.818, 1.909, 7.411], [-1.908, 3.818, 7.411], [-5.726, 3.818, 7.411], [1.909, 3.818, 7.411], [-3.818, 3.818, 9.326], [0.0, 0.0, 9.326], [-0.0, 3.818, 9.326], [-1.909, 5.727, 9.326], [1.909, 1.909, 9.326], [-1.909, 1.909, 9.326], [-1.898, 5.721, 11.238], [1.908, 1.91, 11.262], [-1.922, 1.918, 11.238], [-3.811, 5.727, 11.257], [-0.006, 1.911, 11.256], [-3.817, 1.911, 11.236], [-1.908, 3.819, 11.232], [-5.724, 3.814, 11.258], [1.907, 3.825, 11.259], [-3.799, 3.844, 13.167], [-7.638, 3.82, 13.117], [-0.019, 3.797, 13.169], [-1.856, 5.672, 13.206], [1.909, 1.912, 13.163], [-1.957, 1.968, 13.207], [-1.94, 5.85, 15.112], [-5.723, 5.731, 15.154], [-1.87, 1.794, 15.116], [-3.795, 5.859, 15.097], [-0.014, 1.778, 15.102], [0.005, 5.732, 15.361], [-1.904, 3.822, 15.393], [-5.58, 3.852, 15.089], [1.763, 3.79, 15.091], [-2.875, 2.899, 17.135], [-0.158, 1.661, 17.213], [-5.479, 4.031, 17.193], [-0.94, 4.76, 17.134], [1.667, 3.621, 17.193], [-3.651, 5.994, 17.21], [-3.196, 4.459, 19.33], [-0.621, 3.204, 19.331], [1.911, 1.923, 19.376], [-5.105, 2.516, 19.336], [-2.532, 1.328, 19.335], [0.002, 0.015, 19.359], [-2.863, 2.875, 21.55], [-0.318, 1.602, 21.55], [-5.408, 4.147, 21.55], [-0.954, 4.784, 21.55], [1.591, 3.511, 21.55], [-3.5, 6.056, 21.55], [-3.181, 4.466, 23.772], [-0.636, 3.193, 23.772], [1.909, 1.92, 23.772], [-5.09, 2.557, 23.772], [-2.545, 1.284, 23.772], [0.0, 0.011, 23.772]]}, "structure_relaxed_by_DFT": {"cell_angstrom": [[3.818, 3.818, 0.0], [-7.636, 3.818, 0.0], [0.0, 0.0, 29.272]], "elements": ["Sr", "Sr", "Sr", "O", "O", "O", "V", "V", "V", "O", "O", "O", "O", "O", "O", "Sr", "Sr", "Sr", "O", "O", "O", "V", "V", "V", "O", "O", "O", "O", "O", "O", "Sr", "Sr", "Sr", "O", "O", "O", "V", "V", "V", "O", "O", "O", "O", "O", "O", "Mo", "Mo", "Mo", "Mo", "Mo", "Mo", "Mo", "Mo", "Mo", "Mo", "Mo", "Mo", "Mo", "Mo", "Mo", "Mo", "Mo", "Mo", "Mo", "Mo", "Mo", "Mo", "Mo", "Mo"], "positions_angstrom": [[-3.818, 3.818, 5.658], [0.0, 0.0, 5.658], [0.0, 3.818, 5.658], [-1.909, 5.727, 5.5], [1.909, 1.909, 5.5], [-1.909, 1.909, 5.5], [-1.908, 5.727, 7.398], [-5.726, 5.727, 7.398], [-1.908, 1.909, 7.398], [-3.818, 5.727, 7.411], [0.0, 1.909, 7.411], [-3.818, 1.909, 7.411], [-1.908, 3.818, 7.411], [-5.726, 3.818, 7.411], [1.909, 3.818, 7.411], [-3.818, 3.818, 9.326], [0.0, 0.0, 9.326], [0.0, 3.818, 9.326], [-1.909, 5.727, 9.326], [1.909, 1.909, 9.326], [-1.909, 1.909, 9.326], [-1.895, 5.719, 11.215], [1.909, 1.91, 11.236], [-1.922, 1.918, 11.215], [-3.813, 5.727, 11.253], [-0.005, 1.911, 11.253], [-3.818, 1.91, 11.22], [-1.909, 3.819, 11.22], [-5.722, 3.814, 11.254], [1.905, 3.823, 11.254], [-3.801, 3.841, 13.142], [-7.636, 3.82, 13.098], [-0.016, 3.798, 13.142], [-1.846, 5.669, 13.182], [1.909, 1.91, 13.16], [-1.971, 1.97, 13.182], [-1.943, 5.843, 15.084], [-5.726, 5.73, 15.126], [-1.874, 1.799, 15.085], [-3.803, 5.9, 15.082], [-0.013, 1.741, 15.083], [0.001, 5.731, 15.354], [-1.908, 3.821, 15.342], [-5.558, 3.851, 15.079], [1.74, 3.79, 15.079], [-2.849, 2.891, 17.11], [-0.138, 1.668, 17.18], [-5.476, 4.027, 17.176], [-0.967, 4.754, 17.111], [1.66, 3.617, 17.176], [-3.678, 5.976, 17.18], [-3.197, 4.447, 19.316], [-0.619, 3.199, 19.316], [1.91, 1.914, 19.387], [-5.098, 2.513, 19.315], [-2.535, 1.315, 19.315], [0.001, 0.005, 19.338], [-2.862, 2.869, 21.509], [-0.317, 1.596, 21.509], [-5.408, 4.141, 21.509], [-0.954, 4.778, 21.509], [1.592, 3.505, 21.509], [-3.499, 6.05, 21.509], [-3.181, 4.46, 23.732], [-0.635, 3.187, 23.732], [1.91, 1.914, 23.732], [-5.09, 2.551, 23.732], [-2.544, 1.278, 23.732], [0.001, 0.005, 23.732]]}, "notes_on_the_results": {"known_limit": "There is no Hubbard U, and no spin unless the metal is a magnet, so the oxide's metal ions at the cut face may be poorly described. ", "warnings": ["The ceramic's top, from which the height is taken, is at its highest O, and 0.30 Å above the bare face's. Of the atoms in its outer 1 Å, 2 of 6 O have risen by 0.29 to 0.30 Å and 3 of 3 V have risen by 0.15 to 0.19 Å. The rest have kept their heights within 0.1 Å.", "The ceramic itself would cleave for less than the work of adhesion, at 3.02 J/m²."]}, "run_times": ["search of a film's placings with PET-MAD (69 atoms): 76 s on 16 vCPUs (Intel Xeon).", "r²SCAN+rVV10 relaxation of a slab, 5 runs (24 to 69 atoms): 31 to 235 s each on 16 vCPUs (AMD EPYC)."]}